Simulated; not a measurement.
{"formula": "SmMg2H7", "space_group": "P4_12_12", "property": "large polarons", "method": {"name": "r²SCAN, by Fröhlich's model and Feynman's solution of it, from the band masses, the Born charges and the vibrations at Γ", "program": "our DFT code", "known_error": "In our tests on six simple semiconductors and halides, the electrons' coupling lay within 20% of the value that follows from measurements in five (listed by Devreese, arXiv:cond-mat/0004497) and was half of it in CuCl (whose measured phonon we took from memory), and holes, edges of d or f bands and compounds of Pb, Bi or Po weren't tested; none of those tests used our PAW files with 4f in the core."}, "notes": ["With 4f held in the core, the band edges are those of the other electrons, and the real crystal may have a 4f level between them.", "Masses are in electron masses, at the polar phonons' energy from each band edge, and α is the Fröhlich coupling. The model leaves out short-range forces, which can trap a carrier whatever its α.", "Here k is in the reciprocal vectors of the cell that is given.", "The remaining notes are on the crystal's structure and ground state.", "Sm is calculated as trivalent, with its 4f electrons held in the core, so their moment and levels are left out. Its PAW file is pslibrary's, regenerated with an added f projector that was set by agreement with VASP.", "Sm's empty 4f level may really lie below the conduction band, and narrow the gap.", "The gap in r²SCAN is usually too narrow, unless a real 4f level lies inside it."], "values": {"electron_frohlich_coupling": 1.83, "electron_polaron_binding_meV": 224, "electron_polaron_mass_m_e": null, "hole_frohlich_coupling": 1.55, "hole_polaron_binding_meV": 189, "hole_polaron_mass_m_e": null, "mean_longitudinal_polar_phonon_meV": 119}, "structure": {"cell": {"a": 6.198, "c": 9.351}, "sites": [["Sm", "4a", 0.2275, 0.2275, 0], ["Mg", "8b", 0.0302, 0.738, 0.9006], ["H", "4a", 0.7462, 0.7462, 0], ["H", "8b", 0.0261, 0.9615, 0.3777], ["H", "8b", 0.065, 0.4233, 0.824], ["H", "8b", 0.1586, 0.6909, 0.5041]], "relaxed_in": "r²SCAN", "starting_structure": "a calculated one from the Materials Project"}, "ground_state": {"method": "r²SCAN", "program": "our DFT code", "energy_above_hull_meV_per_atom": 33, "magnetic_order_without_4f_moments": "none"}, "notes_on_the_results": {"notes": ["ε∞ is 5.77 and ε₀ is 20.9, and 1/ε∞ − 1/ε₀, as a mean over directions, is 0.125. The longitudinal polar modes that screen most lie between 82 and 160 meV.", "Electrons, at a point near k = (0.4, 0.4, 0.11): the conductivity mass is 1.4, and α uses ⟨√m⟩² = 1.8. Summed over the polar modes, α is 1.83, and with a mean phonon of 120 meV the length √(ħ/2mω) is 4.3 Å. That is only a few atomic spacings, so the model's values are rough. The polaron is bound by 224 meV, and its mass is 2.0. By another interpolation of the bands, summed over the whole zone with any other valleys, the conductivity mass is about 1.2 instead, so the polaron's mass counts as no value.", "Holes, at R: the conductivity mass is 1.1, and α uses ⟨√m⟩² = 1.3, over 2 bands. Summed over the polar modes, α is 1.55, and with a mean phonon of 120 meV the length √(ħ/2mω) is 5.0 Å. That is only a few atomic spacings, so the model's values are rough. The polaron is bound by 189 meV, and its mass is 1.6. With the band's anisotropy, the coupling adds to the polaron's mass, to first order, as α = 2.05 would in a round band. The bands' mixing, which is left out, would make the polaron heavier. By direction and band, the masses run from about 0.37 to 7.9 or more, so one mass stands for them only roughly. Many carriers would lie further from the edge than the band was followed, so the conductivity mass and the polaron's mass are rough. Another valley at a point near k = (0.06, 0.02, 0), 0.06 eV further from the gap, is left out. By another interpolation of the bands, summed over the whole zone with any other valleys, the conductivity mass is about 1.2 instead, so the polaron's mass counts as no value.", "Each band within 0.12 eV of an edge is calculated out to 0.4 Å⁻¹ from it, and interpolated smoothly between the calculated directions. The conductivity mass is from the carriers' mean squared speed in those bands, by Boltzmann's weights. Their kT is set to two fifths of the phonons' energy, so that a parabolic band's current would be carried at that energy.", "For the coupling and the range of masses, a band is taken as a parabola in each direction, which understates α and the polaron's mass where it flattens further out. Where it doesn't reach the phonons' energy, the parabola is fitted where it comes nearest to that, and is rough. In the coupling, a split-off band counts by its Boltzmann factor at 300 K, or is left out if it's over 0.04 eV away and flat in some direction. A polaron's mass is the conductivity mass times the factor that Feynman's whole solution gives for the ellipsoid that best fits its band."]}, "run_times": {"this_property": ["Our DFT code, r²SCAN DFPT Γ-point phonons, permittivity and Born charges with their ground state (40 atoms, 36 k-points, 144-point k-mesh for the field's response in a reduced basis): 6.1 min on 16 vCPUs (AMD EPYC).", "Our DFT code, r²SCAN single point with band energies, 3 runs (40 atoms, 36 k-points): from 5 s (bands at 10 k-points) to 23 s (bands at 190 k-points) on 16 vCPUs (AMD EPYC), summing to 38 s.", "Our DFT code, r²SCAN single point with band energies, 3 runs (40 atoms, 36 k-points): from 15 s (bands at 3 k-points) to 35 s (bands at 1 k-point) on 4 vCPUs (Intel Xeon), summing to 70 s.", "Our DFT code, r²SCAN single point with band energies (40 atoms, 36 k-points, bands at 169 k-points): 33 s on 16 vCPUs (Intel Xeon).", "Together these used 2.0 vCPU-hours."]}}